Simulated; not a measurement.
{"formula": "CuGeO3", "space_group": "Pmma", "property": "the electronic and static permittivities, Born charges and optical vibrations at Γ", "method": {"name": "the dielectric response, starting from the crystal as relaxed in PBE+D3", "program": "our DFT code", "run_in": "PBE+D3", "as_run": ["Our DFT code calculated the response to a field and the vibrations at Γ by perturbation theory in PBE+D3, for the relaxed crystal, in its magnetic order."], "by_quantity": ["birefringence: PBE+D3, of the electrons alone, at long wavelengths; in size", "refractive index: PBE+D3, of the electrons alone, at long wavelengths"], "in_general": "Perturbation theory gives the electronic permittivity and, except in most magnets, the Born charges. Where it can't take the ground state's functional, another stands in. Harmonic vibrations give the ions' part. Against measurements, r²SCAN's electronic permittivity was typically 5% off (HSE06's 2%), at worst 31% high or 66% low, and the top frequency 3%. Across 120 crystals, r²SCAN's static permittivity was typically 4% off below 20, and 21% above. Our DFT code gives the electrons' response and force constants. A repeat uses VASP. Our own scripts take slopes where runs give only forces or Berry phases, impose symmetry and sum rules, find the modes, and apply Gonze and Lee's formulas.", "caveats": ["In our tests r²SCAN's ε∞ was 7% above measurement in GaAs, but 29% in Cu₂O, whose band edge has d states."]}, "notes": ["Our DFT code calculated the response to a field and the vibrations at Γ by perturbation theory in PBE+D3, for the relaxed crystal, in its magnetic order."], "caution": "Some of these results are doubtful; see the notes after them.", "values": {"electronic_permittivity": 5.65, "static_permittivity": 8.9, "refractive_index": 2.377, "birefringence": 0.75, "lowest_optical_vibration_at_Γ_in_cm⁻¹": 53, "highest_vibration_at_Γ_without_the_longitudinal_shift_in_cm⁻¹": 792, "highest_vibration_at_Γ_with_the_longitudinal_shift_in_cm⁻¹": 792}, "structure": {"cell": {"a": 8.467, "b": 2.98, "c": 4.883}, "sites": [["Cu", "2a", 0, 0, 0], ["Ge", "2f", 0.25, 0.5, 0.4233], ["O", "2e", 0.25, 0, 0.6299], ["O", "4j", 0.0787, 0.5, 0.2154]], "relaxed_in": "PBE+D3", "starting_structure": "a measured one from the Crystallography Open Database"}, "notes_on_the_results": {"notes": ["Electronic permittivity ε∞, with the ions held: 4.67 along a, 7.98 along b and 4.30 along c, with a mean of 5.65. Well below the gap and above the vibrations, the mean gives a refractive index of 2.377, and the birefringence is 0.750. Light that passes straight through the layers has indices of 2.161 and 2.824, which differ by 0.663. In PBE+D3, whose gaps are usually too narrow, the least direct gap is only 1.04 eV, so the index and the figures that follow from it may be too large. In our tests r²SCAN's ε∞ was 7% above measurement in GaAs, but 29% in Cu₂O, whose band edge has d states.", "Born charges in e, as means over directions: Cu +1.75 (principal values +1.09, +1.76 and +2.40), Ge +3.39 (principal values +2.77, +3.57 and +3.83), O1 −1.90 (principal values −2.71, −1.61 and −1.38), O2 −1.62 (principal values −2.26, −1.63 and −0.98).", "Static permittivity, with the ions free and the cell held: 9.05 along a, 10.8 along b and 6.78 along c, with a mean of 8.87. For a field straight across the layers it is 6.78. Of the 3.22 that the ions add to the mean, 0.61 comes from the vibration at 523 cm⁻¹ (kinetic energy 73% O and 25% Cu), 0.54 from that at 195 cm⁻¹ (54% O and 43% Cu) and 0.40 from that at 294 cm⁻¹ (54% O and 45% Cu). The polar vibrations' mean frequency, weighted by what each adds and taken over inverse squares, is 300 cm⁻¹. That leaves out those under 154 cm⁻¹, which together add only 0.08.", "Optical vibrations at Γ, without the longitudinal shift, run from 53 to 792 cm⁻¹, and number 27. The lowest one's kinetic energy is 62% Cu and 30% O, and the highest one's 86% O and 14% Ge. With the field that a long polar wave brings, the polar vibrations reach 782 cm⁻¹ at most, so the highest frequency is still the 792 of one that isn't polar."], "on_the_method": {"caveats": ["In PBE+D3, whose gaps are usually too narrow, the least direct gap is only 1.04 eV, so the index and the figures that follow from it may be too large."]}}, "run_times": {"this_calculation": ["Our DFT code, PBE+D3 DFPT Γ-point phonons, permittivity and Born charges with their ground state (20 atoms, 90 k-points, 360-point k-mesh for the field's response in a reduced basis, spin-polarised): 7.4 min on 16 vCPUs (AMD EPYC)."]}}